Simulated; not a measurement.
{"formula": "Cu2CdSiTeS3", "space_group": "Cm", "property": "infrared spectrum", "method": {"name": "r²SCAN, from the harmonic vibrations at Γ and the Born charges", "program": "dft", "known_error": "In our tests of r²SCAN on 200 measured infrared and Raman lines of 41 crystals, half of the frequencies were within 1.6% and nine in ten within 7%, soft ones worst, but no intensity was compared with a measurement."}, "notes": ["By symmetry, the optical modes are 12A′ + 9A″, seen in both Raman and infrared spectra.", "Only a few kinds of bond are examined in naming a mode's motion, so it may also stretch others.", "The lines are at their harmonic, transverse frequencies. Stability away from Γ wasn't calculated. Intensities are areas, averaged over directions and for a mole of the formula as it's written. A relative one has the largest as 100. Brackets give the direction of the field that is absorbed. Only the main shares of the kinetic energy are given.", "The values leave out spin–orbit coupling.", "The remaining notes are on the crystal's structure and ground state.", "r²SCAN puts Cu's and Ag's filled d levels too high, so such a compound's gap is typically 0.6 to 1.1 eV too narrow, and can close."], "caution": "Some of these results are doubtful; see the notes after them.", "structure": {"cell": {"a": 7.997, "b": 7.938, "c": 6.551, "beta": 125.76}, "sites": [["Cu", "4b", 0, 0.2243, 0], ["Cd", "2a", 0.4897, 0, 0.4568], ["Si", "2a", 0.9613, 0, 0.4619], ["Te", "2a", 0.3454, 0, 0.7517], ["S", "2a", 0.8821, 0, 0.7249], ["S", "4b", 0.3495, 0.2834, 0.2149]], "relaxed_in": "r²SCAN", "starting_structure": "a calculated one from the Open Quantum Materials Database"}, "values": {"infrared_active_lines": 21, "strongest_line_cm-1": 454, "its_intensity_km_per_mol": 603, "total_intensity_km_per_mol": 2218, "highest_polar_longitudinal_frequency_cm-1": 505, "lines": [{"frequency_cm-1": 54, "symmetry": "A′ (⊥ b)", "relative_intensity": 1, "raman_active": true, "kinetic_energy": "Cu 43%, Cd 30%"}, {"frequency_cm-1": 55, "symmetry": "A″ (∥ b)", "relative_intensity": 1, "raman_active": true, "kinetic_energy": "Cd 54%, Cu 22%"}, {"frequency_cm-1": 76, "symmetry": "A″ (∥ b)", "relative_intensity": 0, "raman_active": true, "kinetic_energy": "Cu 86%"}, {"frequency_cm-1": 80, "symmetry": "A′ (⊥ b)", "relative_intensity": 0, "raman_active": true, "kinetic_energy": "Cd 65%"}, {"frequency_cm-1": 102, "symmetry": "A′ (⊥ b)", "relative_intensity": 0, "raman_active": true, "kinetic_energy": "Cu 69%, Te 19%"}, {"frequency_cm-1": 107, "symmetry": "A″ (∥ b)", "relative_intensity": 0, "raman_active": true, "kinetic_energy": "Cu 88%"}, {"frequency_cm-1": 138, "symmetry": "A′ (⊥ b)", "relative_intensity": 5, "raman_active": true, "kinetic_energy": "Cu 71%, Te 20%"}, {"frequency_cm-1": 155, "symmetry": "A′ (⊥ b)", "relative_intensity": 16, "raman_active": true, "kinetic_energy": "Cd 40%, Te 38%"}, {"frequency_cm-1": 159, "symmetry": "A″ (∥ b)", "relative_intensity": 11, "raman_active": true, "kinetic_energy": "Cu 51%, Te 32%"}, {"frequency_cm-1": 185, "symmetry": "A″ (∥ b)", "relative_intensity": 9, "raman_active": true, "kinetic_energy": "S 37%, Te 23%, Si 18%"}, {"frequency_cm-1": 187, "symmetry": "A′ (⊥ b)", "relative_intensity": 1, "raman_active": true, "kinetic_energy": "S 35%, Cu 25%, Te 23%"}, {"frequency_cm-1": 245, "symmetry": "A′ (⊥ b)", "relative_intensity": 16, "raman_active": true, "kinetic_energy": "S 73%"}, {"frequency_cm-1": 248, "symmetry": "A″ (∥ b)", "relative_intensity": 12, "raman_active": true, "kinetic_energy": "S 87%"}, {"frequency_cm-1": 257, "symmetry": "A″ (∥ b)", "relative_intensity": 5, "raman_active": true, "kinetic_energy": "S 93%"}, {"frequency_cm-1": 275, "symmetry": "A′ (⊥ b)", "relative_intensity": 6, "raman_active": true, "kinetic_energy": "S 83%"}, {"frequency_cm-1": 280, "symmetry": "A′ (⊥ b)", "relative_intensity": 8, "raman_active": true, "kinetic_energy": "S 89%"}, {"frequency_cm-1": 281, "symmetry": "A″ (∥ b)", "relative_intensity": 2, "raman_active": true, "kinetic_energy": "S 90%"}, {"frequency_cm-1": 322, "symmetry": "A′ (⊥ b)", "relative_intensity": 12, "raman_active": true, "kinetic_energy": "S 72%, Si 22%"}, {"frequency_cm-1": 417, "symmetry": "A′ (⊥ b)", "relative_intensity": 68, "raman_active": true, "kinetic_energy": "Si 60%, S 38%", "motion": "stretches Si–S"}, {"frequency_cm-1": 454, "symmetry": "A″ (∥ b)", "relative_intensity": 100, "raman_active": true, "kinetic_energy": "Si 60%, S 40%", "motion": "stretches Si–S"}, {"frequency_cm-1": 482, "symmetry": "A′ (⊥ b)", "relative_intensity": 91, "raman_active": true, "kinetic_energy": "Si 62%, S 37%", "motion": "stretches Si–S"}]}, "ground_state": {"method": "r²SCAN", "program": "dft", "energy_above_hull_meV_per_atom": 58, "magnetic_order": "none"}, "notes_on_the_results": {"notes": ["The second strongest line, at 482 cm⁻¹, is 91% as strong as the strongest, so a small error could make them change places.", "The Born charges, as means over directions and each element's atoms, are 0.78 for Cu, 2.40 for Cd, 2.86 for Si, −1.12 for Te and −1.90 for S. A line's dipole needn't follow from the mean Born charges, since their principal values run from −1.71 to −0.54 for Te and from −2.85 to −1.12 for S."]}, "run_times": {"this_property": ["r²SCAN DFPT Γ-point phonons, permittivity and Born charges with their ground state (8 atoms, 128 k-points, 432-point k-mesh for the density and further k-points of its own for the field's response): 1.8 min on 16 vCPUs (AMD EPYC)."]}}